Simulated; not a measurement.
{"formula": "Y2NiZnSi2", "space_group": "Pmm2", "property": "optical response and colour of a metal", "method": {"name": "r²SCAN", "program": "dft", "known_error": "In our tests on 21 metals, its reflectance near 633 nm missed the measured one by 4 percentage points in the median, but by 19 to 28 in copper, TiN and AuAl₂, and in an earlier test by 38 in VN."}, "notes": ["The spectrum is that of independent particles, without local fields or spin–orbit coupling. The free electrons' damping isn't calculated, but taken as 0.1 eV. The transitions between bands are smeared by 0.1 eV, and their lifetimes, which would smooth peaks and dips, are left out.", "A reflectance is a flat surface's at normal incidence, and the colour is that of its mirror reflection in daylight. They and ε are means over polarisations. The film is free-standing and has that mean ε, and the sunlight is AM1.5G. The sphere is far smaller than the wavelength, and a value for a range is a mean over photon energy. The dip is the lowest clear local minimum from 390 to 750 nm, and its place is only rough.", "The lowest plasmon is taken as the first energy at which ε₁ rises through zero with an ε₂ under 2, or under 5 if that zero is sharp. The strongest peak of energy loss can lie far higher. Over 8 eV ε₁ often grazes zero, so the plasmon can be many eV wide, and another zero could have counted. Its energy hasn't been tested against measurement."], "values": {"unscreened_plasma_energy_of_free_electrons_eV": 3.85, "least_unscreened_plasma_energy_over_polarisations_eV": 3.38, "polarisation_of_plasmon_and_onset": "along b", "lowest_plasmon_eV": 15.21, "interband_onset_eV": null, "reflectance_percent": {"450 nm": 26, "550 nm": 43, "633 nm": 61, "650 nm": 63}, "permittivity_at_633_nm": {"ε1": -6.3, "ε2": 9.9}, "dip_in_reflectance": {"wavelength_nm": 470, "reflectance_percent": 24}, "interband_ε2": {"0.5 eV": 42, "0.75 eV": 32, "1 eV": 28, "1.25 eV": 24, "1.5 eV": 22, "2 eV": 8.9, "3 eV": 7.2, "5 eV": 9.8}, "plasmonic_quality_−ε1/ε2_at_633_nm": 0.63, "colour_CIELAB": {"L*": 72, "a*": 12, "b*": 24, "C*": 27}, "sunlight_absorbed_by_an_opaque_piece_percent": 46, "daylight_through_a_10_nm_film_percent": 53, "width_of_hyperbolic_range_eV": 0.0, "absorption_of_a_small_sphere_in_water_um2_per_um3": {"400 to 700 nm": 24, "700 to 1350 nm": 5.4}, "mean_interband_ε2_from_800_to_2500_nm": 29}, "structure": {"cell": {"a": 4.075, "b": 4, "c": 6.975}, "sites": [["Y", "1a", 0, 0, 0], ["Y", "1b", 0, 0.5, 0.4826], ["Ni", "1c", 0.5, 0, 0.3197], ["Zn", "1d", 0.5, 0.5, 0.825], ["Si", "1c", 0.5, 0, 0.6429], ["Si", "1d", 0.5, 0.5, 0.1663]], "relaxed_in": "r²SCAN", "starting_structure": "a calculated one, made by putting other elements into a structure from the Materials Project or the Crystallography Open Database and relaxing it with the learned potential PET-OMat"}, "ground_state": {"method": "r²SCAN", "program": "dft", "energy_above_hull_meV_per_atom": 7, "magnetic_order": "none"}, "notes_on_the_results": {"notes": ["The free electrons' plasma energy is 3.85 eV (3.4 along a, 4.4 along b and 3.7 along c). The plasmon is given for light polarised along b, where the crystal conducts best. That polarisation's ε₁ first rises through zero at 2.50 eV, but with an ε₂ of 5.1 that is too damped to count as a plasmon. The lowest zero that is sharp, or has little loss, is the plasmon at 15.21 eV.", "Up to 8 eV, the mean ε₂ of the transitions between bands has a local peak of 11 at 4.0 eV. For light polarised along b, the ε₂ of the transitions between bands is already over 1 at 0.3 eV, the lowest energy that is looked at, so no onset is given. A clear window, in which it stays under 1 just above the plasmon, is looked for only where the plasmon lies under 5 eV.", "At 633 nm, depending on the polarisation, it reflects 56% along a, 63% along b and 65% along c, a contrast of 9 points.", "Between 0.5 and 5 eV, a small sphere of it in water absorbs with its most prominent peak at 2.27 eV, where its cross-section for each volume is 39 μm² per μm³ and ε is −1.9 + 4.9i for the polarisation that absorbs most. The sphere's plasmon needs ε₁ near −3.5 and a small ε₂.", "From 0.74 eV to 1.79 eV, ε₁ is negative for one polarisation and positive for another, and that is the widest of several such stretches. But to count as hyperbolic it has to be larger in size than ε₂ in both, and no such range is 0.05 eV wide. Within that stretch it comes nearest at 1.00 eV, where ε is 13 + 16i along a, −20 + 30i along b and −16 + 42i along c."]}, "run_times": {"this_property": ["r²SCAN single point with independent-particle optics (6 atoms, 540 k-points, 49 empty bands, k·p interpolation between the k-points): 11 min on 4 vCPUs (AMD EPYC)."]}}